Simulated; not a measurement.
{"formula": "CaZn2Ge2", "space_group": "I4/mmm", "property": "Seebeck coefficient against doping and temperature", "of": {"carriers": "electrons"}, "method": {"name": "Boltzmann equation at a constant relaxation time, on HSE06's bands with spin–orbit coupling, as our own script fitted them to its levels and r²SCAN's", "program": "The DFT code and BoltzTraP2 26.3.1", "known_error": "In our tests on five undoped semimetals at 300 K, it had the wrong sign in two, and missed the measured coefficients by 8 to 79 μV/K, while it gave another, Fe₂VAl, a false gap of about 1 eV. In later tests with the DFT code on ScAs and WSi₂, whose bands overlap by over 1 eV, it had the right signs, and missed their small coefficients by up to 7 μV/K. Our only test on a doped crystal whose bands overlap by over 0.1 eV in r²SCAN was Cu₃SbSe₄, which is really a semiconductor, and there it missed measured coefficients by up to 370 μV/K."}, "notes": ["Each mass is that of one parabolic band with as many electrons and the same conductivity or Seebeck coefficient. Those are of the electrons alone, and count the undoped crystal's own among them.", "The values without an axis are for grains of all orientations side by side.", "While one sign of carrier conducts, the coefficient depends on how the relaxation time changes with energy, and not on its length. The second set of values has scattering in proportion to the density of states, which in doped crystals missed measurements by more, nearly always falling short, and sometimes had the wrong sign. Among undoped semimetals it had the measured sign in CoSi, NbP, NbAs, TaAs and ScAs, but on r²SCAN's bands not in Fe₂VAl.", "Doping only moves the Fermi level in the static crystal's bands, which is crude at 10²¹ per cm³. Phonon drag and polarons are left out, and whether the crystal can be so doped or so heated isn't calculated.", "The remaining notes are on the crystal's structure and ground state.", "A real form can lie above another if it is made at high pressure or temperature. DFT can also misrank two forms, as r²SCAN puts rutile above anatase, and hcp Co above bcc."], "caution": "Some of these results are doubtful; see the notes after them.", "values": {"seebeck_coefficient_microvolt_per_K": null}, "structure": {"cell": {"a": 4.259, "c": 10.576}, "sites": [["Ca", "2a", 0, 0, 0], ["Zn", "4d", 0, 0.5, 0.25], ["Ge", "4e", 0, 0, 0.3827]], "relaxed_in": "r²SCAN", "starting_structure": "a measured one from the Crystallography Open Database"}, "ground_state": {"method": "r²SCAN", "program": "dft", "energy_above_hull_meV_per_atom": 23, "magnetic_order": "none"}, "notes_on_the_results": {"notes": ["The interpolation misses further points by about 18 meV, which is more than our check allows. So the figures are only a guide, and aren't counted as this crystal's values.", "The bands are r²SCAN's, corrected by a fit to HSE06's own levels at 89 k-points. Near the edges the fit misses a point that is left out of it by about 28 meV, on average.", "The bands have an overlap of 1.14 eV, against an overlap of 1.05 eV in r²SCAN with spin–orbit coupling. A narrow gap or an overlap can change much with the method, and these results with it.", "Within 0.3 eV of their bottom, the conduction bands have minima at the zone-boundary point k = (0.5, 0.5, 0.5) (2 valleys) and at a point near k = (0, 0, 0.31) (2 valleys, 0.10 eV higher). Here k is in the reciprocal axes of the conventional cell. Valleys with a barrier of under 15 meV between them count as one.", "BoltzTraP2 interpolated the bands from 778 k-points that symmetry leaves distinct, and misses further points in and around the overlap by about 18 meV.", "If the real crystal has a gap, even HSE06 may leave it too narrow or closed, since the structure was relaxed without one, which can move the bonds that set it.", "The undoped crystal's own electrons and holes change the coefficient by 10 μV/K or more up to 10²¹ per cm³ at 300 K, up to 10²¹ at 600 K and up to 10²¹ at 900 K, and the second set's often at heavier doping and lower temperature too. Those values, of which some even have their sign reversed, hang on the overlap, and on giving electrons and holes the same relaxation time.", "The undoped values hang on the overlap, and the coefficient above all on the assumption that electrons and holes have the same relaxation time.", "The highest power factor is sought among the dopings of 10¹⁷ to 10²¹ per cm³ that give the coefficient the carriers' own sign, and leave the Fermi level within 0.5 eV of the overlap. At 900 K it is still rising at one of those limits. At 300 and 600 K there is no such doping. At 900 K its coefficient is under 100 μV/K in size, so the carriers' own conduction of heat would leave a poor thermoelectric.", "The remaining notes are on the crystal's structure and ground state.", "Another structure of this formula, one from Alexandria in space group P4/nmm, lies 6 meV per atom below the crystal."]}, "run_times": {"this_property": ["r²SCAN+SOC single point with band energies, 8 runs (5 atoms, 512 k-points): from 14 s (bands at 130 k-points) to 22 s (bands at 117 k-points) on 16 vCPUs, summing to 2.2 min.", "r²SCAN+SOC single point with band energies, 2 runs (5 atoms, 512 k-points): 19 s (bands at 11 k-points) and 21 s (bands at 12 k-points) on 4 vCPUs (AMD EPYC).", "Gaussian-process model of a hybrid's correction to the bands, 5 runs: 1 to 2 s each on 4 vCPUs (AMD EPYC), summing to 6 s.", "HSE06+SOC single point with band energies, 4 runs (5 atoms, 75 k-points, light settings): from 4.6 min (bands at 18 k-points) to 6.4 min (bands at 23 k-points) on 16 vCPUs (AMD EPYC), summing to 21 min.", "BoltzTraP2, band interpolation and Boltzmann transport (5 atoms, 6 bands, 778 irreducible k-points): 26 s on 4 vCPUs (AMD EPYC).", "BoltzTraP2, band interpolation and search for valleys (5 atoms, 6 bands, 778 irreducible k-points): 23 s on 4 vCPUs (AMD EPYC).", "Together these used 6.4 vCPU-hours."]}}